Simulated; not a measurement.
{"material": "CaBi₂ on AlGaAs₂(001)", "family": "metallic compounds on III–V and II–VI semiconductors", "design": {"semiconductor": "AlGaAs2", "face": "(001)", "contact": "CaBi2"}, "name": "CaBi₂ on AlGaAs₂(001)", "semiconductor": "AlGaAs2", "semiconductor_face": "(001)", "contact": "CaBi2", "contact_structure": "relaxed from COD 7226121", "contact_space_group": "Cmcm", "spin": "none, so any magnetic order is left out", "terminating_element": null, "segregated_element": null, "method": "Periodic cells of alternating semiconductor and contact, each with two interfaces and its own orientation of the contact, which takes the strain. The learned potential PET-MAD chose each cell's endings and arrangement. Our DFT code then relaxed all but the semiconductor's middle in r²SCAN (PAW, 480 eV). A barrier joins r²SCAN's Fermi level to the bulk's HSE06 band edges through the electrostatic potential in that middle, with spin–orbit coupling in the valence edge. It and the interface energy are means of the cell's two interfaces. The interface energy is against the bulk semiconductor and the strained contact, whose strain energy is the learned potential's, at the chemical potentials given, which are in the middle of any range that is left free, and against the pure element for any added atoms. That with no reservoir has each cell at the potentials that favour it least, of those that the two crystals allow with the difference between the two mixed elements held as given. A relaxation has settled once its forces are under 0.12 eV/Å and the next step promises under 0.03 eV, or once they are under 0.35 eV/Å and two steps have gained under 0.03 eV.", "check_against_measurements": {"summary": "This method failed its comparison with measurements on such contacts. Against 47 published barriers of cleanly laid contacts on III–V crystals, nearly all pure metals and two on an antimony-covered face, it was 0.30 eV off (root mean square), and 0.19 eV too low on average. The difference between two contacts on one crystal was 0.22 eV off, which is worse than the 0.17 eV of predicting none, though the difference between two semiconductors under one metal did beat that. These compounds, the ordered alloys and interface energies are unchecked. So these values are this method's, and aren't known to be a real contact's.", "properties": {}}, "notes": ["arsenic's chemical potential is against its layers as r²SCAN relaxed them, which lie much further apart than in grey arsenic", "every interface is clean and at 0 K; the search lets the outer 3 to 4 Å of each crystal mix, which for a reactive metal can take up most or all of the contact, as that may be only 11 Å thick", "the search is short and can miss the lowest arrangement, and the barriers have no image lowering or band bending", "the k-mesh is shifted to leave out the zone's centre, so states at a band's very edge aren't sampled; a negative barrier means that the Fermi level lies in the band, and its size is rough", "VASP supplied the band edges' small steps from the k-mesh to the true extrema, and the spin–orbit shift", "the two mixed elements' chemical potentials differ as the energies of formation of AlAs and GaAs do, or as nearly as the contact allows", "AlGaAs₂ is an ordered crystal, which stands for the alloy with equal parts", "a parent compound's calculated gap is 0.2 to 0.4 eV too narrow, so this crystal's is probably narrower than the real alloy's"], "caution": "Some of these results are doubtful; see the notes after them.", "electron_barrier_eV": 1.06, "hole_barrier_eV": 0.68, "hse06_band_gap_eV": 1.74, "interface_energy_J_per_m2": -0.32, "interface_energy_with_no_reservoir_J_per_m2": 0.47, "values_are": "means over the cells", "cells_without_a_result": 0, "barrier_standard_error_eV": 0.1, "barrier_standard_error_is": "from these cells' scatter", "chemical_potentials_against_the_elements_eV": {"Al": -0.79, "Ga": -0.45, "As": -0.45, "Ca": -0.93, "Bi": -0.46}, "cells": [{"contact_face": "(010)", "contact_strains_percent": [-0.9, -5.9], "area_angstrom2": 80.6, "formula": "Al20As45Bi22Ca18Ga20", "electron_barrier_eV": 1.16, "hole_barrier_eV": 0.58, "interface_energy_J_per_m2": -0.46, "rough_electron_barriers_at_the_semiconductors_upper_and_lower_faces_from_the_field_in_its_middle_eV": [1.09, 1.23], "k_mesh": [4, 4, 1], "largest_force_eV_per_angstrom": 0.084, "relaxation_settled": true, "thickest_mixed_layer_angstrom": 0.0, "contact_atoms": 40, "contact_atoms_over_3.6_angstrom_from_the_semiconductors": 30, "structure_from_the_learned_potential": {"lattice_angstrom": [[4.015, 8.029, 0.0], [-8.029, 4.015, 0.0], [-1.484, 0.132, 39.886]], "species": ["Bi", "Bi", "Bi", "Bi", "Bi", "Bi", "Bi", "Ca", "Ca", "Ca", "Ca", "Ca", "As", "As", "As", "As", "As", "Al", "Al", "Al", "Al", "Al", "As", "As", "As", "As", "As", "Ga", "Ga", "Ga", "Ga", "Ga", "As", "As", "As", "As", "As", "Al", "Al", "Al", "Al", "Al", "As", "As", "As", "As", "As", "Ga", "Ga", "Ga", "Ga", "Ga", "As", "As", "As", "As", "As", "Al", "Al", "Al", "Al", "Al", "As", "As", "As", "As", "As", "Ga", "Ga", "Ga", "Ga", "Ga", "As", "As", "As", "As", "As", "Al", "Al", "Al", "Al", "Al", "As", "As", "As", "As", "As", "Ga", "Ga", "Ga", "Ga", "Ga", "As", "As", "As", "As", "As", "Ca", "Ca", "Ca", "Ca", "Ca", "Bi", "Bi", "Bi", "Bi", "Bi", "Bi", "Bi", "Ca", "Ca", "Ca", "Ca", "Bi", "Bi", "Bi", "Bi", "Bi", "Bi", "Bi", "Bi", "Ca", "Ca", "Ca", "Ca"], "cartesian_positions_angstrom": [[-3.531, 6.911, -15.726], [-0.072, 4.432, -15.607], [-1.654, 1.336, -15.551], [-1.772, 10.62, -15.454], [-4.805, 9.744, -15.544], [-0.362, 7.698, -15.492], [-6.358, 5.68, -15.334], [-0.009, 9.979, -12.646], [0.031, 6.027, -12.568], [-4.078, 6.041, -12.55], [0.004, 2.051, -12.524], [-3.951, 10.058, -12.452], [-2.028, 4.027, -11.532], [2.01, 8.035, -11.485], [2.01, 4.029, -11.46], [-1.993, 8.026, -11.465], [-6.004, 4.021, -11.428], [-2.027, 2.024, -9.958], [-2.013, 6.02, -9.949], [-1.975, 10.04, -9.913], [-6.021, 6.028, -9.909], [2.001, 6.03, -9.922], [-0.018, 2.017, -8.528], [-4.009, 10.04, -8.521], [-0.01, 6.021, -8.518], [-4.007, 6.027, -8.51], [-3.999, 2.009, -8.498], [4.013, 8.035, -7.105], [-0.001, 4.015, -7.097], [-4.012, 8.036, -7.094], [0.003, 8.025, -7.09], [-4.011, 4.021, -7.087], [-6.024, 4.016, -5.67], [2.008, 4.014, -5.669], [2.012, 8.027, -5.668], [-2.003, 4.015, -5.664], [-2.005, 8.031, -5.666], [-2.007, 10.037, -4.256], [-6.022, 6.022, -4.256], [2.007, 6.022, -4.256], [-2.007, 2.007, -4.256], [-2.007, 6.022, -4.256], [0.0, 10.037, -2.844], [-4.015, 6.022, -2.844], [-4.015, 10.037, -2.844], [0.0, 2.007, -2.844], [0.0, 6.022, -2.844], [-4.015, 4.015, -1.422], [-4.015, 8.029, -1.422], [0.0, 0.0, -1.422], [0.0, 4.015, -1.422], [0.0, 8.029, -1.422], [-6.022, 4.015, 0.0], [2.007, 4.015, 0.0], [2.007, 8.029, 0.0], [-2.007, 4.015, 0.0], [-2.007, 8.029, 0.0], [-2.007, 10.037, 1.411], [-6.022, 6.022, 1.411], [2.007, 6.022, 1.411], [-2.007, 2.007, 1.411], [-2.007, 6.022, 1.411], [0.0, 10.037, 2.822], [-4.015, 6.022, 2.822], [-4.015, 10.037, 2.822], [0.0, 2.007, 2.822], [0.0, 6.022, 2.822], [-4.015, 4.015, 4.245], [-4.015, 8.029, 4.245], [0.0, 0.0, 4.245], [0.0, 4.015, 4.245], [0.0, 8.029, 4.245], [-6.023, 4.011, 5.67], [2.008, 4.018, 5.675], [2.005, 8.025, 5.677], [-2.006, 4.009, 5.673], [-2.006, 8.024, 5.676], [-6.018, 6.02, 7.077], [-2.015, 2.004, 7.086], [-2.004, 6.014, 7.087], [-2.016, 10.034, 7.083], [2.01, 6.021, 7.096], [-4.013, 6.013, 8.488], [0.002, 1.993, 8.486], [-4.026, 2.02, 8.496], [-0.001, 6.002, 8.511], [-4.011, 10.035, 8.504], [-0.002, 8.037, 9.902], [-4.013, 8.014, 9.922], [0.009, 0.005, 9.936], [0.004, 3.971, 9.932], [-4.015, 4.026, 9.942], [2.018, 8.021, 11.457], [-2.022, 8.018, 11.479], [-5.994, 7.999, 11.482], [-6.015, 4.018, 11.508], [-2.026, 3.998, 11.493], [0.019, 5.992, 12.342], [0.014, 9.976, 12.493], [-3.981, 10.05, 12.52], [-0.031, 2.01, 12.608], [-4.025, 6.043, 12.594], [0.454, 4.134, 15.23], [-1.612, 10.131, 15.423], [2.812, 7.983, 15.375], [-0.227, 7.216, 15.388], [-4.276, 8.347, 15.464], [-2.379, 2.837, 15.504], [-5.889, 5.315, 15.482], [-4.175, 3.787, 18.178], [-0.223, 1.966, 17.979], [-2.058, 7.915, 18.092], [1.692, 5.905, 17.903], [0.866, 8.898, 19.061], [-3.25, 10.93, 18.573], [-1.192, 4.904, 19.004], [-5.16, 6.875, 18.347], [-2.359, 2.886, 21.456], [-6.29, 4.925, 20.753], [-0.22, 6.917, 21.163], [-4.323, 8.965, 20.698], [2.883, 7.897, 21.898], [-1.426, 9.918, 21.716], [0.756, 3.863, 21.774], [-3.284, 6.002, 21.561]]}, "structure_relaxed_in_r2scan": {"lattice_angstrom": [[4.015, 8.029, 0.0], [-8.029, 4.015, 0.0], [-1.689, 0.324, 39.933]], "species": ["Bi", "Bi", "Bi", "Bi", "Bi", "Bi", "Bi", "Ca", "Ca", "Ca", "Ca", "Ca", "As", "As", "As", "As", "As", "Al", "Al", "Al", "Al", "Al", "As", "As", "As", "As", "As", "Ga", "Ga", "Ga", "Ga", "Ga", "As", "As", "As", "As", "As", "Al", "Al", "Al", "Al", "Al", "As", "As", "As", "As", "As", "Ga", "Ga", "Ga", "Ga", "Ga", "As", "As", "As", "As", "As", "Al", "Al", "Al", "Al", "Al", "As", "As", "As", "As", "As", "Ga", "Ga", "Ga", "Ga", "Ga", "As", "As", "As", "As", "As", "Al", "Al", "Al", "Al", "Al", "As", "As", "As", "As", "As", "Ga", "Ga", "Ga", "Ga", "Ga", "As", "As", "As", "As", "As", "Ca", "Ca", "Ca", "Ca", "Ca", "Bi", "Bi", "Bi", "Bi", "Bi", "Bi", "Bi", "Ca", "Ca", "Ca", "Ca", "Bi", "Bi", "Bi", "Bi", "Bi", "Bi", "Bi", "Bi", "Ca", "Ca", "Ca", "Ca"], "cartesian_positions_angstrom": [[-3.308, 6.539, -15.736], [-0.093, 4.249, -15.577], [-1.639, 1.475, -15.502], [-1.497, 10.499, -15.486], [-4.415, 9.369, -15.538], [-0.317, 7.702, -15.602], [-6.383, 5.743, -15.35], [0.01, 9.965, -12.615], [-0.009, 6.031, -12.583], [-4.09, 6.058, -12.547], [0.002, 2.035, -12.524], [-3.956, 10.046, -12.419], [-2.035, 4.023, -11.492], [2.009, 8.018, -11.457], [1.993, 4.031, -11.43], [-1.998, 8.017, -11.434], [-6.001, 4.012, -11.419], [-2.022, 2.017, -9.941], [-2.015, 6.012, -9.929], [-1.974, 10.037, -9.894], [-6.025, 6.021, -9.899], [1.989, 6.022, -9.903], [-0.016, 2.011, -8.517], [-4.012, 10.037, -8.517], [-0.016, 6.02, -8.502], [-4.012, 6.026, -8.504], [-3.997, 2.004, -8.49], [4.01, 8.03, -7.102], [-0.006, 4.012, -7.092], [-4.016, 8.034, -7.094], [-0.0, 8.024, -7.084], [-4.015, 4.02, -7.087], [-6.026, 4.016, -5.672], [2.004, 4.014, -5.67], [2.01, 8.028, -5.667], [-2.009, 4.016, -5.664], [-2.01, 8.031, -5.667], [-2.007, 10.037, -4.256], [-6.022, 6.022, -4.256], [2.007, 6.022, -4.256], [-2.007, 2.007, -4.256], [-2.007, 6.022, -4.256], [0.0, 10.037, -2.844], [-4.015, 6.022, -2.844], [-4.015, 10.037, -2.844], [0.0, 2.007, -2.844], [0.0, 6.022, -2.844], [-4.015, 4.015, -1.422], [-4.015, 8.029, -1.422], [0.0, 0.0, -1.422], [0.0, 4.015, -1.422], [0.0, 8.029, -1.422], [-6.022, 4.015, 0.0], [2.007, 4.015, 0.0], [2.007, 8.029, 0.0], [-2.007, 4.015, 0.0], [-2.007, 8.029, 0.0], [-2.007, 10.037, 1.411], [-6.022, 6.022, 1.411], [2.007, 6.022, 1.411], [-2.007, 2.007, 1.411], [-2.007, 6.022, 1.411], [0.0, 10.037, 2.822], [-4.015, 6.022, 2.822], [-4.015, 10.037, 2.822], [0.0, 2.007, 2.822], [0.0, 6.022, 2.822], [-4.015, 4.015, 4.245], [-4.015, 8.029, 4.245], [0.0, 0.0, 4.245], [0.0, 4.015, 4.245], [0.0, 8.029, 4.245], [-6.023, 4.014, 5.663], [2.008, 4.014, 5.668], [2.005, 8.026, 5.67], [-2.006, 4.01, 5.666], [-2.006, 8.023, 5.668], [-6.016, 6.02, 7.079], [-2.008, 2.004, 7.082], [-2.01, 6.012, 7.083], [-2.009, 10.036, 7.072], [2.007, 6.019, 7.087], [-4.014, 6.01, 8.493], [0.004, 1.993, 8.491], [-4.021, 2.014, 8.487], [-0.005, 6.004, 8.501], [-4.008, 10.037, 8.484], [-0.001, 8.034, 9.889], [-4.006, 8.03, 9.897], [0.015, -0.009, 9.918], [0.009, 3.982, 9.916], [-4.019, 4.008, 9.929], [2.017, 8.009, 11.42], [-2.017, 8.02, 11.445], [-5.987, 8.013, 11.443], [-6.019, 4.009, 11.479], [-2.028, 3.998, 11.474], [0.032, 5.981, 12.368], [0.025, 9.961, 12.524], [-3.975, 10.042, 12.555], [-0.03, 2.005, 12.565], [-4.024, 6.05, 12.512], [0.508, 3.96, 15.256], [-1.57, 10.027, 15.458], [2.684, 8.039, 15.347], [-0.333, 7.255, 15.383], [-4.171, 8.304, 15.497], [-2.354, 2.861, 15.54], [-5.738, 5.462, 15.411], [-4.168, 3.842, 18.208], [-0.199, 1.993, 17.954], [-2.011, 7.957, 18.148], [1.657, 5.959, 17.843], [0.906, 8.948, 19.119], [-3.234, 10.979, 18.615], [-1.187, 4.907, 19.01], [-5.122, 6.957, 18.377], [-2.381, 2.992, 21.496], [-6.296, 5.014, 20.788], [-0.267, 6.986, 21.188], [-4.388, 9.07, 20.712], [2.875, 8.007, 22.025], [-1.449, 10.025, 21.688], [0.736, 3.907, 21.855], [-3.322, 6.097, 21.505]]}}, {"contact_face": "(110)", "contact_strains_percent": [-0.1, -0.9], "area_angstrom2": 80.6, "formula": "Al20As44Bi24Ca18Ga20", "electron_barrier_eV": 0.96, "hole_barrier_eV": 0.78, "interface_energy_J_per_m2": -0.19, "rough_electron_barriers_at_the_semiconductors_upper_and_lower_faces_from_the_field_in_its_middle_eV": [0.83, 1.09], "k_mesh": [4, 4, 1], "largest_force_eV_per_angstrom": 0.099, "relaxation_settled": true, "thickest_mixed_layer_angstrom": 0.1, "contact_atoms": 42, "contact_atoms_over_3.6_angstrom_from_the_semiconductors": 30, "structure_from_the_learned_potential": {"lattice_angstrom": [[4.015, 8.029, 0.0], [-8.029, 4.015, 0.0], [-0.323, 3.763, 40.42]], "species": ["Bi", "Bi", "Bi", "Bi", "Bi", "Bi", "Ca", "Ca", "Ca", "Ca", "Ca", "As", "As", "As", "As", "As", "Al", "Al", "Al", "Al", "Al", "As", "As", "As", "As", "As", "Ga", "Ga", "Ga", "Ga", "Ga", "As", "As", "As", "As", "As", "Al", "Al", "Al", "Al", "Al", "As", "As", "As", "As", "As", "Ga", "Ga", "Ga", "Ga", "Ga", "As", "As", "As", "As", "As", "Al", "Al", "Al", "Al", "Al", "As", "As", "As", "As", "As", "Ga", "Ga", "Ga", "Ga", "Ga", "As", "As", "As", "As", "As", "Al", "Al", "Al", "Al", "Al", "As", "As", "As", "As", "As", "Ga", "Ga", "Ga", "Ga", "Ga", "Bi", "As", "As", "As", "As", "Ca", "Ca", "Ca", "Ca", "Ca", "Bi", "Bi", "Bi", "Bi", "Bi", "Bi", "Bi", "Ca", "Ca", "Ca", "Ca", "Bi", "Bi", "Bi", "Bi", "Bi", "Bi", "Bi", "Bi", "Ca", "Ca", "Ca", "Ca", "Bi", "Bi"], "cartesian_positions_angstrom": [[0.234, 4.63, -15.78], [-3.694, 6.784, -15.831], [-6.614, 5.747, -15.541], [-2.781, 3.814, -15.443], [-1.923, 10.319, -15.121], [1.876, 8.0, -14.672], [-4.058, 5.952, -12.634], [-0.007, 6.025, -12.626], [-4.027, 9.999, -12.576], [-0.042, 2.07, -12.63], [0.016, 10.051, -12.447], [-6.038, 8.035, -11.531], [-2.023, 8.006, -11.512], [-2.001, 4.036, -11.445], [-6.054, 4.019, -11.492], [2.025, 8.056, -11.371], [-2.009, 6.042, -9.938], [-2.027, 10.029, -9.947], [1.996, 5.987, -9.927], [-6.027, 6.03, -9.959], [-1.978, 2.061, -9.884], [-0.01, 10.043, -8.531], [-0.006, 6.026, -8.514], [-4.022, 6.028, -8.532], [-4.022, 10.029, -8.52], [0.027, 2.022, -8.498], [0.004, 8.036, -7.1], [-4.024, 4.023, -7.105], [-4.01, 12.044, -7.097], [-4.011, 8.023, -7.094], [0.004, 4.028, -7.079], [-6.021, 4.014, -5.667], [2.015, 4.017, -5.662], [2.011, 8.03, -5.671], [-2.015, 4.015, -5.67], [-2.002, 8.028, -5.669], [-2.007, 10.037, -4.256], [-6.022, 6.022, -4.256], [2.007, 6.022, -4.256], [-2.007, 2.007, -4.256], [-2.007, 6.022, -4.256], [0.0, 10.037, -2.844], [-4.015, 6.022, -2.844], [-4.015, 10.037, -2.844], [0.0, 2.007, -2.844], [0.0, 6.022, -2.844], [-4.015, 4.015, -1.422], [-4.015, 8.029, -1.422], [0.0, 0.0, -1.422], [0.0, 4.015, -1.422], [0.0, 8.029, -1.422], [-6.022, 4.015, 0.0], [2.007, 4.015, 0.0], [2.007, 8.029, 0.0], [-2.007, 4.015, 0.0], [-2.007, 8.029, 0.0], [-2.007, 10.037, 1.411], [-6.022, 6.022, 1.411], [2.007, 6.022, 1.411], [-2.007, 2.007, 1.411], [-2.007, 6.022, 1.411], [0.0, 10.037, 2.822], [-4.015, 6.022, 2.822], [-4.015, 10.037, 2.822], [0.0, 2.007, 2.822], [0.0, 6.022, 2.822], [-4.015, 4.015, 4.245], [-4.015, 8.029, 4.245], [0.0, 0.0, 4.245], [0.0, 4.015, 4.245], [0.0, 8.029, 4.245], [-6.02, 4.032, 5.67], [2.014, 4.032, 5.689], [2.006, 8.023, 5.677], [-2.01, 3.989, 5.683], [-2.007, 8.01, 5.672], [-2.01, 10.039, 7.033], [-2.037, 5.998, 7.077], [-5.995, 6.037, 7.086], [-2.003, 1.979, 7.094], [1.993, 6.04, 7.104], [-0.046, 6.004, 8.504], [-4.044, 2.023, 8.483], [0.03, 2.0, 8.498], [-3.989, 10.024, 8.486], [-4.01, 6.002, 8.551], [-0.29, 8.046, 9.854], [-7.73, 3.996, 9.874], [-4.037, 8.045, 9.945], [-0.009, 3.993, 9.94], [-3.965, 3.974, 9.986], [1.991, 8.055, 11.414], [2.001, 4.041, 11.449], [-1.997, 3.949, 11.535], [-2.036, 8.051, 11.565], [-5.96, 3.998, 11.587], [-3.959, 6.057, 12.511], [-3.973, 9.94, 12.679], [-0.063, 5.895, 12.571], [0.173, 2.046, 12.626], [-4.056, 2.139, 12.851], [2.189, 8.016, 14.592], [-5.037, 8.039, 15.312], [-1.38, 6.25, 15.409], [-0.045, 3.477, 15.558], [-4.273, 4.909, 15.539], [-7.214, 3.504, 16.302], [-3.739, 1.737, 16.374], [-2.641, 8.359, 17.491], [1.367, 6.197, 17.332], [-6.148, 6.26, 18.06], [-2.137, 4.248, 18.079], [-5.36, 2.961, 19.103], [-1.274, 0.927, 18.734], [-4.649, 9.374, 19.854], [-0.574, 7.355, 19.865], [-3.554, 6.403, 20.256], [0.363, 4.358, 20.282], [-7.035, 4.825, 21.036], [-2.815, 2.685, 20.987], [-2.104, 9.366, 22.061], [1.908, 7.396, 22.049], [-5.528, 7.507, 22.616], [-1.598, 5.414, 22.849], [-4.751, 3.946, 23.608], [-0.884, 1.984, 23.703]]}, "structure_relaxed_in_r2scan": {"lattice_angstrom": [[4.015, 8.029, 0.0], [-8.029, 4.015, 0.0], [-0.322, 3.7, 40.489]], "species": ["Bi", "Bi", "Bi", "Bi", "Bi", "Bi", "Ca", "Ca", "Ca", "Ca", "Ca", "As", "As", "As", "As", "As", "Al", "Al", "Al", "Al", "Al", "As", "As", "As", "As", "As", "Ga", "Ga", "Ga", "Ga", "Ga", "As", "As", "As", "As", "As", "Al", "Al", "Al", "Al", "Al", "As", "As", "As", "As", "As", "Ga", "Ga", "Ga", "Ga", "Ga", "As", "As", "As", "As", "As", "Al", "Al", "Al", "Al", "Al", "As", "As", "As", "As", "As", "Ga", "Ga", "Ga", "Ga", "Ga", "As", "As", "As", "As", "As", "Al", "Al", "Al", "Al", "Al", "As", "As", "As", "As", "As", "Ga", "Ga", "Ga", "Ga", "Ga", "Bi", "As", "As", "As", "As", "Ca", "Ca", "Ca", "Ca", "Ca", "Bi", "Bi", "Bi", "Bi", "Bi", "Bi", "Bi", "Ca", "Ca", "Ca", "Ca", "Bi", "Bi", "Bi", "Bi", "Bi", "Bi", "Bi", "Bi", "Ca", "Ca", "Ca", "Ca", "Bi", "Bi"], "cartesian_positions_angstrom": [[0.24, 4.686, -15.659], [-3.65, 6.845, -15.75], [-6.61, 5.808, -15.613], [-2.751, 3.85, -15.568], [-1.987, 10.291, -15.14], [1.852, 7.917, -14.747], [-4.048, 5.969, -12.601], [0.002, 6.006, -12.557], [-4.018, 9.979, -12.561], [-0.034, 2.058, -12.645], [0.007, 10.051, -12.502], [-6.029, 8.022, -11.474], [-2.015, 8.002, -11.465], [-2.009, 4.018, -11.433], [-6.054, 4.015, -11.472], [2.022, 8.04, -11.385], [-2.015, 6.027, -9.916], [-2.018, 10.025, -9.934], [2.005, 5.995, -9.91], [-6.033, 6.017, -9.939], [-1.987, 2.037, -9.888], [-0.008, 10.041, -8.517], [-0.005, 6.016, -8.505], [-4.027, 6.021, -8.515], [-4.013, 10.028, -8.509], [0.016, 2.017, -8.492], [0.003, 8.031, -7.1], [-4.024, 4.017, -7.098], [-4.014, 12.042, -7.095], [-4.012, 8.022, -7.092], [0.002, 4.02, -7.079], [-6.025, 4.013, -5.666], [2.012, 4.016, -5.662], [2.007, 8.03, -5.67], [-2.015, 4.014, -5.668], [-2.003, 8.028, -5.669], [-2.007, 10.037, -4.256], [-6.022, 6.022, -4.256], [2.007, 6.022, -4.256], [-2.007, 2.007, -4.256], [-2.007, 6.022, -4.256], [0.0, 10.037, -2.844], [-4.015, 6.022, -2.844], [-4.015, 10.037, -2.844], [0.0, 2.007, -2.844], [0.0, 6.022, -2.844], [-4.015, 4.015, -1.422], [-4.015, 8.029, -1.422], [0.0, 0.0, -1.422], [0.0, 4.015, -1.422], [0.0, 8.029, -1.422], [-6.022, 4.015, 0.0], [2.007, 4.015, 0.0], [2.007, 8.029, 0.0], [-2.007, 4.015, 0.0], [-2.007, 8.029, 0.0], [-2.007, 10.037, 1.411], [-6.022, 6.022, 1.411], [2.007, 6.022, 1.411], [-2.007, 2.007, 1.411], [-2.007, 6.022, 1.411], [0.0, 10.037, 2.822], [-4.015, 6.022, 2.822], [-4.015, 10.037, 2.822], [0.0, 2.007, 2.822], [0.0, 6.022, 2.822], [-4.015, 4.015, 4.245], [-4.015, 8.029, 4.245], [0.0, 0.0, 4.245], [0.0, 4.015, 4.245], [0.0, 8.029, 4.245], [-6.024, 4.038, 5.658], [2.012, 4.033, 5.674], [2.004, 8.025, 5.667], [-2.013, 3.993, 5.668], [-2.01, 8.017, 5.661], [-2.018, 10.046, 7.038], [-2.039, 6.001, 7.073], [-6.002, 6.042, 7.086], [-2.012, 1.986, 7.093], [1.99, 6.039, 7.102], [-0.05, 6.007, 8.483], [-4.052, 2.03, 8.467], [0.019, 2.011, 8.484], [-3.999, 10.038, 8.48], [-4.013, 6.014, 8.537], [-0.255, 8.048, 9.842], [-7.793, 4.014, 9.879], [-4.029, 8.056, 9.933], [-0.006, 4.004, 9.922], [-3.983, 3.982, 9.964], [1.96, 8.058, 11.452], [2.0, 4.035, 11.428], [-2.008, 3.97, 11.488], [-2.036, 8.062, 11.517], [-5.968, 4.01, 11.538], [-3.96, 6.076, 12.517], [-3.983, 9.948, 12.658], [-0.072, 5.898, 12.565], [0.162, 2.047, 12.581], [-4.06, 2.167, 12.825], [2.317, 8.006, 14.693], [-5.069, 8.145, 15.334], [-1.312, 6.258, 15.45], [-0.068, 3.423, 15.524], [-4.252, 4.947, 15.543], [-7.157, 3.486, 16.382], [-3.76, 1.714, 16.22], [-2.62, 8.336, 17.509], [1.372, 6.223, 17.396], [-6.119, 6.252, 18.065], [-2.173, 4.218, 18.07], [-5.339, 2.936, 19.173], [-1.227, 0.942, 18.738], [-4.648, 9.364, 19.933], [-0.567, 7.355, 19.962], [-3.564, 6.384, 20.272], [0.379, 4.358, 20.228], [-7.028, 4.769, 21.01], [-2.818, 2.684, 20.994], [-2.102, 9.38, 22.108], [1.941, 7.438, 22.118], [-5.603, 7.435, 22.644], [-1.588, 5.368, 22.82], [-4.732, 3.948, 23.633], [-0.829, 2.062, 23.608]]}}], "notes_on_the_results": {"notes": ["in cells 1 and 2 the two interfaces together are rich in the semiconductor's anions, as the search could choose among a face's endings and add atoms; a real contact with fewer to draw on could have another barrier", "a negative interface energy may mean that the two crystals gain by reacting, or may come from where a free chemical potential was put in its range. The barrier is that of the arrangements found, and another search could give a different one", "the search could add or remove atoms at the chemical potentials given, as if from a reservoir, and the interface energy includes what that gained; had the two crystals been their only source, with pure elements left over or the alloy's proportions shifted, the same cells would give 0.47 J/m², or less if those elements reacted in turn", "along (001) this ordered alloy is a stack of pure planes, and the search tried only three of each face's four endings, so which parent compound's layer meets the contact, and a surplus of up to a plane, may come from that limit or from only a slight preference"]}, "run_times": ["structure search with the learned potential PET-MAD, 2 runs (125 to 126 atoms): 491 to 634 s each on 16 vCPUs (AMD EPYC).", "r²SCAN relaxation in our DFT code, 2 runs (125 to 126 atoms): 134 to 843 s each on 16 vCPUs (AMD EPYC, Intel Xeon).", "r²SCAN single point in our DFT code (125 atoms): 1,423 s on 16 vCPUs (Intel Xeon).", "r²SCAN single point in our DFT code (126 atoms): 247 s on 16 vCPUs (AMD EPYC)."]}